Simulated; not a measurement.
{"formula": "Ba2CoPdN", "space_group": "P4/mmm", "property": "altermagnetism and spin splitting", "method": {"name": "r²SCAN", "program": "dft", "known_error": "Its classing of a given order agreed with a second analysis for all 137 antiferromagnets in our tests, so it is as sure as the calculated order and structure."}, "notes": ["The remaining notes are on the crystal's structure and ground state.", "r²SCAN can give a metal moments that are too large, or that the real one lacks, and can choose the wrong order."], "structure": {"cell": {"a": 5.721, "c": 3.559}, "sites": [["Ba", "2e", 0, 0.5, 0.5], ["Co", "1a", 0, 0, 0], ["Pd", "1c", 0.5, 0.5, 0], ["N", "1b", 0, 0, 0.5]], "relaxed_in": "r²SCAN", "starting_structure": "a calculated one from the Alexandria database"}, "values": {"is_altermagnet": false, "largest_spin_moment_within_a_sphere_μB": 1.4}, "ground_state": {"method": "r²SCAN", "program": "dft", "energy_above_hull_meV_per_atom": 60, "magnetic_order": "antiferromagnetic"}, "notes_on_the_results": {"notes": ["In the calculated order, spins are opposed in all of the Co–Co pairs at 3.56 Å. The real crystal's pattern can be another.", "It isn't an altermagnet, since a translation takes one spin's atoms to the other's, which makes the two spins' bands the same at every k-point. None of the orders that were searched is one."]}}